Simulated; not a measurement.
{"material": "amorphous Ta₆₄Hf₃₆ oxide", "family": "amorphous high-κ oxides", "design": {"base": "Hf", "second": "Ta", "second_percent": 64, "third": null, "third_percent": 0, "fourth": null, "fourth_percent": 0, "nitrogen": 0}, "nominal_atomic_percent": {"Hf": 10.84, "O": 69.88, "Ta": 19.28}, "method": "One cell of this glass, which learned potentials quenched from the melt and DFT then relaxed. One cell's values scatter about the glass's. Springs kept the hot anions from pairing. So fast a quench leaves more disorder than a real glass has, and the composition may really crystallise or unmix. VASP then calculated the cells in r²SCAN+rVV10 at one k-point, without spin. A learned potential proposes how the ions follow a strain or a field, and directions in which it slides are pinned. That can leave one cell's modulus a fifth too high. The moduli are Voigt's averages, an upper bound. Neighbours are counted within 1.32 times the cation's usual distance to its three nearest anions, and their means are over the cations. The mean bond length averages each kind of bond's median. The formation energy is from the elements' crystals and molecules, with no correction. The electrons' responses are plain r²SCAN's. The spectrum is of independent electrons on a finer mesh, with the empty bands raised by HSE06's shift. Tauc's line is fitted where α is 30,000 to 200,000 per cm, and no gap is given where it ends well below the cells' lowest transitions. The index is at 633 nm, from ε∞ in a finite field, with that spectrum's dispersion.", "check_against_measurements": {"summary": "Against measurements on dense films and bulk glasses of oxides and oxynitrides, this method's mean error, and its root-mean-square error in a change, were: density 1% low and 5% (45 cases); Young's modulus 18% low and 21% (29 cases); index 1% high and 3% (34 cases); dielectric constant κ 3% low and 37% (76 cases); Tauc gap 13% low and 23% (31 cases, and 1 with no value). Over amorphous materials of all sorts, they were 1% high and 2% for 50 bond lengths, and 1% high and 13% for 53 coordination numbers. No formation energy or thermal conductivity was compared.", "properties": {"density": {"bar": "met", "least_change_taken_as_resolved": "12%"}, "Young's modulus": {"bar": "missed, with an error in a change of 21% (23% among films), against a bar of 11% and 64% for predicting no change", "least_change_taken_as_resolved": "26%"}, "refractive index": {"bar": "missed, with an error in a change of 4.1% among films, against a bar of 3.5% and 19% for predicting no change", "least_change_taken_as_resolved": "7%"}, "dielectric constant κ": {"bar": "missed, with an error in a change of 37% (45% among films), against a bar of 15% and 90% for predicting no change", "least_change_taken_as_resolved": "57%"}, "Tauc gap": {"bar": "missed, with an error in a change of 23%, against a bar of 9% and 39% for predicting no change", "least_change_taken_as_resolved": "26%"}, "mean bond length": {"bar": "missed, with an error in a change of 2.7% among films, against a bar of 2% and 22% for predicting no change", "least_change_taken_as_resolved": "4%"}, "mean coordination number": {"bar": "missed, with an error in a change of 13% (15% among films), against a bar of 10% and 69% for predicting no change", "least_change_taken_as_resolved": "17%"}}}, "atoms_in_the_cell": {"Hf": 11, "O": 72, "Ta": 20}, "density_g_per_cm3": 7.851, "youngs_modulus_gpa": 107.521, "mean_coordination": 5.806, "mean_bond_length_angstrom": 2.028, "formation_energy_ev_per_atom": -3.251, "bulk_modulus_gpa": 89.897, "shear_modulus_gpa": 41.333, "failures": [], "structure_from_the_learned_potential": {"cubic_cell_side_angstrom": 11.274, "positions_angstrom": {"Hf": [[2.55, 3.281, 10.773], [9.739, 1.722, 3.879], [11.254, 6.874, 3.676], [2.16, 8.079, 8.376], [0.544, 4.24, 1.61], [4.078, 9.913, 6.383], [7.325, 1.66, 0.932], [2.708, 4.592, 7.694], [10.845, 1.096, 0.645], [10.27, 8.518, 0.384], [5.202, 8.265, 9.649]], "O": [[5.823, 10.567, 2.979], [1.151, 6.325, 2.028], [5.917, 8.032, 2.775], [9.967, 2.512, 7.741], [2.93, 3.333, 1.612], [1.387, 6.093, 8.504], [4.179, 10.006, 10.592], [2.818, 2.635, 4.235], [2.763, 8.639, 1.303], [11.178, 2.335, 5.172], [2.84, 4.758, 5.643], [7.0, 6.001, 1.314], [10.791, 2.49, 2.352], [8.867, 3.576, 4.332], [8.143, 1.275, 5.586], [9.184, 6.975, 11.261], [0.062, 1.082, 9.733], [9.691, 9.986, 7.185], [0.844, 7.992, 11.07], [10.182, 6.146, 5.631], [10.642, 11.062, 4.817], [6.362, 10.968, 0.532], [6.194, 8.337, 0.134], [4.016, 4.042, 9.424], [1.809, 5.081, 11.242], [4.586, 1.026, 7.611], [0.838, 2.647, 0.284], [4.143, 6.228, 1.234], [10.742, 8.654, 4.827], [5.436, 4.102, 2.687], [1.976, 9.317, 6.603], [6.077, 6.696, 8.745], [7.753, 1.321, 2.947], [6.847, 5.819, 4.113], [4.098, 6.047, 3.807], [10.822, 8.482, 2.396], [9.416, 6.179, 3.258], [0.621, 0.27, 7.163], [8.128, 10.106, 4.26], [5.06, 1.565, 1.6], [4.052, 8.98, 8.118], [2.812, 0.232, 0.784], [6.863, 2.798, 8.039], [5.213, 1.801, 4.478], [7.772, 4.908, 9.858], [0.564, 4.648, 3.718], [0.645, 4.505, 6.726], [0.31, 10.463, 0.513], [6.608, 9.515, 8.904], [8.544, 9.277, 1.757], [0.12, 8.068, 7.522], [3.15, 0.207, 5.539], [7.712, 3.534, 0.969], [7.782, 5.264, 6.603], [1.788, 9.764, 9.427], [8.139, 0.335, 8.412], [8.465, 7.782, 8.041], [1.533, 7.052, 4.968], [4.493, 3.442, 7.095], [4.232, 8.366, 5.237], [1.527, 3.282, 8.988], [9.785, 5.609, 8.506], [5.877, 10.729, 5.838], [10.126, 0.101, 2.461], [9.006, 1.185, 0.101], [2.124, 2.476, 6.742], [3.439, 6.544, 7.259], [9.36, 9.591, 10.195], [3.276, 7.411, 10.116], [3.599, 1.598, 9.99], [5.991, 1.785, 10.401], [10.168, 4.694, 0.787]], "Ta": [[1.26, 3.587, 5.095], [7.774, 6.041, 8.293], [6.695, 0.177, 4.329], [11.056, 6.175, 7.371], [4.551, 0.425, 11.252], [0.446, 1.849, 8.165], [3.834, 1.858, 5.947], [2.043, 9.831, 11.268], [0.076, 9.879, 6.339], [5.058, 2.491, 8.781], [8.536, 5.323, 4.712], [4.266, 2.766, 2.811], [3.297, 6.723, 5.322], [8.394, 5.216, 0.33], [2.495, 6.835, 0.613], [9.821, 9.819, 3.482], [8.272, 1.789, 7.378], [5.623, 6.173, 2.613], [8.439, 9.616, 8.625], [6.673, 9.328, 1.605]]}}, "structure_relaxed_by_dft": {"cubic_cell_side_angstrom": 11.252, "positions_angstrom": {"Hf": [[2.551, 3.258, 10.757], [9.728, 1.699, 3.857], [11.222, 6.847, 3.681], [2.146, 8.084, 8.366], [0.572, 4.216, 1.624], [4.077, 9.901, 6.378], [7.32, 1.662, 0.921], [2.705, 4.6, 7.696], [10.839, 1.085, 0.643], [10.26, 8.512, 0.364], [5.191, 8.243, 9.637]], "O": [[5.787, 10.564, 2.969], [1.175, 6.296, 2.041], [5.912, 8.023, 2.803], [9.935, 2.54, 7.75], [2.884, 3.36, 1.636], [1.382, 6.096, 8.477], [4.158, 9.985, 10.582], [2.804, 2.641, 4.239], [2.752, 8.619, 1.33], [11.125, 2.317, 5.19], [2.812, 4.75, 5.655], [7.013, 6.01, 1.332], [10.806, 2.479, 2.356], [8.845, 3.55, 4.303], [8.128, 1.262, 5.564], [9.173, 6.972, 11.195], [0.069, 1.088, 9.718], [9.63, 9.961, 7.114], [0.858, 7.952, 11.045], [10.164, 6.123, 5.605], [10.652, 11.023, 4.779], [6.359, 10.948, 0.536], [6.165, 8.338, 0.154], [4.017, 4.046, 9.407], [1.818, 5.068, 11.204], [4.568, 1.015, 7.592], [0.844, 2.636, 0.276], [4.155, 6.229, 1.219], [10.691, 8.619, 4.814], [5.429, 4.099, 2.647], [1.977, 9.305, 6.589], [6.065, 6.679, 8.728], [7.747, 1.311, 2.933], [6.813, 5.796, 4.111], [4.075, 6.017, 3.804], [10.816, 8.441, 2.377], [9.385, 6.162, 3.232], [0.58, 0.269, 7.158], [8.101, 10.085, 4.222], [5.038, 1.58, 1.589], [4.035, 8.969, 8.115], [2.81, 0.261, 0.779], [6.847, 2.819, 8.03], [5.202, 1.803, 4.454], [7.749, 4.883, 9.857], [0.545, 4.642, 3.729], [0.626, 4.475, 6.739], [0.323, 10.432, 0.518], [6.588, 9.494, 8.876], [8.556, 9.253, 1.73], [0.107, 8.077, 7.512], [3.144, 0.192, 5.498], [7.722, 3.532, 0.983], [7.781, 5.225, 6.594], [1.763, 9.752, 9.417], [8.121, 0.345, 8.397], [8.452, 7.752, 8.031], [1.516, 7.042, 4.994], [4.476, 3.426, 7.067], [4.231, 8.352, 5.236], [1.53, 3.29, 8.975], [9.776, 5.59, 8.509], [5.875, 10.722, 5.84], [10.113, 0.099, 2.441], [9.0, 1.182, 0.1], [2.11, 2.452, 6.726], [3.453, 6.531, 7.263], [9.367, 9.586, 10.151], [3.268, 7.408, 10.098], [3.605, 1.601, 9.956], [5.992, 1.774, 10.386], [10.18, 4.692, 0.788]], "Ta": [[1.232, 3.57, 5.109], [7.765, 6.009, 8.289], [6.683, 0.194, 4.318], [11.026, 6.176, 7.354], [4.569, 0.437, 11.231], [0.436, 1.869, 8.147], [3.819, 1.845, 5.925], [2.076, 9.816, 0.008], [0.071, 9.861, 6.312], [5.048, 2.495, 8.753], [8.505, 5.295, 4.695], [4.248, 2.772, 2.809], [3.29, 6.706, 5.326], [8.402, 5.216, 0.343], [2.472, 6.812, 0.608], [9.802, 9.776, 3.452], [8.254, 1.802, 7.36], [5.598, 6.163, 2.597], [8.423, 9.606, 8.591], [6.669, 9.313, 1.63]]}}, "run_times": ["melt and quench on the learned potential PET-MAD-S 1.6, 3 runs (103 atoms): 5,179 to 5,511 s each on 4 vCPUs (AMD EPYC).", "r²SCAN+rVV10 relaxation in VASP, 6 runs (96 to 103 atoms): 617 to 3,666 s each on 16 vCPUs (AMD EPYC, Intel Xeon).", "r²SCAN response to a field in VASP, 4 runs (96 to 103 atoms): 1,430 to 2,999 s each on 16 vCPUs (AMD EPYC, Intel Xeon).", "r²SCAN+rVV10 force constants in VASP, 4 runs (96 to 103 atoms): 521 to 688 s each on 16 vCPUs (AMD EPYC, Intel Xeon).", "r²SCAN+rVV10 elastic constants in VASP, 6 runs (96 to 103 atoms): 756 to 1,536 s each on 16 vCPUs (AMD EPYC, Intel Xeon).", "HSE06 levels in VASP, 4 runs (96 to 103 atoms): 268 to 416 s each on 16 vCPUs (AMD EPYC, Intel Xeon).", "r²SCAN optical spectrum in VASP, 4 runs (96 to 103 atoms): 710 to 1,037 s each on 16 vCPUs (AMD EPYC, Intel Xeon).", "melt and quench on the learned potential PET-MAD-S 1.6 (with VASP's single points, to correct its pressure), 3 runs (96 to 103 atoms): 7,442 to 8,155 s each on 4 vCPUs (AMD EPYC).", "r²SCAN response to a field in VASP (again, by damped steps, as the Born charges had missed their sum rule) (96 atoms): 2,935 s on 16 vCPUs (AMD EPYC)."]}